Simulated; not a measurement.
{"formula": "C14H14Cl2N2O4Pt", "space_group": "C2/c", "property": "orbital make-up of the electronic states", "method": {"name": "r²SCAN+rVV10, with Löwdin's projections of the states", "program": "our DFT code", "known_error": "In our tests on 61 crystals, our DFT code and VASP agreed within 0.05 eV on a centre and 1 point on a share nine times in ten, but another choice of orbitals often changes a share by 10 to 60% of itself, and typically moves a centre by 0.1 eV, or by 0.3 for an early metal's d and 0.7 for a metal's p."}, "notes": ["Our DFT code projects the states on free atoms' orbitals, made orthogonal by Löwdin's method, and our own script averages over energy, so counts and shares are approximate.", "A shell's centre is the mean energy of the middle 80% of its filled states, over all its element's atoms, and its marks are the means around their 10% and 90% points. Its count includes its share of the bonds, so a formally empty shell has one too.", "Energies are from the valence-band top, and states are counted down to −12 eV. A shell may have gaps between its marks, so its centre is a mean and needn't be a level. Weight in a distant band can pull a mark far out, and the centre too.", "The shares of the highest filled and the lowest empty state are means over any states that are degenerate with them. Those within 0.3 eV can differ, since a flatter band nearby can outweigh that state.", "The rest of the states lies in shells that aren't named, such as most elements' outer s, or in no orbital, as between the atoms. Most metals' empty p shells aren't projected on, so their neighbours' counts and shares take in part of that weight.", "These states are calculated without spin–orbit coupling, which would split Pt 5d.", "The remaining notes are on the crystal's structure and ground state.", "In a crystal of molecules, the gap in r²SCAN+rVV10 was typically 35 to 45% narrower than by G₀W₀ in our tests.", "With spin–orbit coupling a gap in r²SCAN+rVV10 is usually too narrow, so it needn't be nearer the real one than the gap without."], "caution": "Some of these results are doubtful; see the notes after them.", "structure": {"cell": {"a": 13.097, "b": 8.126, "c": 14.761, "beta": 96.29}, "sites": [["N", "8f", 0.0663, 0.0473, 0.1824], ["H", "8f", 0.0185, 0.2637, 0.9885], ["H", "8f", 0.0531, 0.0397, 0.4211], ["H", "8f", 0.1349, 0.4036, 0.3434], ["H", "8f", 0.1701, 0.2825, 0.444], ["H", "8f", 0.1905, 0.0714, 0.2816], ["H", "8f", 0.2262, 0.2094, 0.8017], ["H", "8f", 0.2377, 0.0865, 0.5978], ["Pt", "4e", 0, 0.8694, 0.25], ["C", "8f", 0.0188, 0.0996, 0.102], ["C", "8f", 0.0589, 0.224, 0.0529], ["C", "8f", 0.1515, 0.2959, 0.0874], ["C", "8f", 0.1556, 0.1171, 0.2164], ["C", "8f", 0.1809, 0.3984, 0.4093], ["C", "8f", 0.2005, 0.2408, 0.1701], ["C", "8f", 0.1994, 0.4304, 0.0384], ["O", "8f", 0.1439, 0.4679, 0.9607], ["O", "8f", 0.2198, -0.0044, 0.4335], ["Cl", "8f", 0.0811, 0.3286, 0.6716]], "relaxed_in": "r²SCAN+rVV10", "starting_structure": "a measured one from the Crystallography Open Database"}, "values": {"filled_shells": {"N 2p": {"electrons_per_atom": 3.5, "centre_eV": -6.0, "lower_mark_eV": -10.8, "upper_mark_eV": -2.3}, "H 1s": {"electrons_per_atom": 0.7, "centre_eV": -6.0, "lower_mark_eV": -10.4, "upper_mark_eV": -3.2}, "Pt 5d": {"electrons_per_atom": 8.5, "centre_eV": -1.35, "lower_mark_eV": -5.1, "upper_mark_eV": -0.1}, "C 2p": {"electrons_per_atom": 2.7, "centre_eV": -5.53, "lower_mark_eV": -10.1, "upper_mark_eV": -1.9}, "O 2p": {"electrons_per_atom": 4.4, "centre_eV": -4.16, "lower_mark_eV": -7.9, "upper_mark_eV": -1.5}, "Cl 3p": {"electrons_per_atom": 5.5, "centre_eV": -1.66, "lower_mark_eV": -3.5, "upper_mark_eV": -0.1}}, "shares_within_0.3_eV_of_the_valence_band_top_percent": {"Pt 5d": 54, "Cl 3p": 36, "C 2p": 4, "N 2p": 1, "O 2p": 1, "the rest": 4}, "shares_within_0.3_eV_of_the_conduction_band_bottom_percent": {"C 2p": 60, "N 2p": 18, "O 2p": 16, "Pt 5d": 2, "H 1s": 1, "Cl 3p": 1, "the rest": 3}, "shares_of_the_highest_filled_state_percent": {"Pt 5d": 50, "Cl 3p": 46, "C 2p": 3, "the rest": 1}, "shares_of_the_lowest_empty_state_percent": {"C 2p": 59, "N 2p": 18, "O 2p": 15, "Pt 5d": 2, "H 1s": 1, "Cl 3p": 1, "the rest": 3}}, "ground_state": {"method": "r²SCAN+rVV10", "program": "our DFT code", "energy_above_hull_meV_per_atom": 246, "magnetic_order": "none"}, "notes_on_the_results": {"notes": ["What a shell has below the lowest energy that is counted, as in the 2s bands of N, O and F, is left out, so its count can be short. That limit may run through a band here, so the marks and centres of N 2p, H 1s and C 2p may depend on it.", "The remaining notes are on the crystal's structure and ground state.", "The ground state's band edges weren't searched for again with spin–orbit coupling, so its gap with that may be too wide."]}, "run_times": {"this_property": ["Our DFT code, r²SCAN+rVV10 single point with density of states (74 atoms, 48 k-points, 256-point k-mesh for the density of states): 4.7 min on 16 vCPUs (Intel Xeon)."]}}